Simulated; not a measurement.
{"formula": "Mg3CuAg4", "space_group": "I4/mmm", "property": "electric field gradients and quadrupole couplings", "method": {"name": "r²SCAN", "program": "dft", "known_error": "In our tests on 74 crystals, 83 quadrupole couplings of various elements lay typically 10% from the measured ones, and within 25% four times in five, though small ones can be far off."}, "notes": ["The gradients are for atoms at rest. Vzz is the tensor's principal value of largest size. A coupling is the size of eQVzz/h, for the isotope's tabulated quadrupole moment Q (Stone, IAEA, INDC(NDS)-0833, 2021). A site's number counts its element's sites in the structure's order."], "caution": "Some of these results are doubtful; see the notes after them.", "values": {"sites": {"Mg1": {"Vzz_1e21_V_per_m2": 0.02}, "Mg2": {"Vzz_1e21_V_per_m2": -0.05, "asymmetry": 0.0, "isotope": "25Mg", "quadrupole_coupling_size_MHz": 0.259, "highest_NQR_line_MHz": 0.078}, "Cu": {"Vzz_1e21_V_per_m2": 0.27, "asymmetry": 0.0, "Vzz_axis": "along c", "isotope": "63Cu", "quadrupole_coupling_size_MHz": 1.42, "highest_NQR_line_MHz": 0.71}, "Ag": {"Vzz_1e21_V_per_m2": 2.5, "asymmetry": 0.89}}}, "structure": {"cell": {"a": 4.593, "c": 12.858}, "sites": [["Mg", "2a", 0, 0, 0], ["Mg", "4e", 0, 0, 0.2557], ["Cu", "2b", 0, 0, 0.5], ["Ag", "8g", 0, 0.5, 0.1192]], "relaxed_in": "r²SCAN", "starting_structure": "a calculated one from the Alexandria database"}, "ground_state": {"method": "r²SCAN", "program": "dft", "energy_above_hull_meV_per_atom": 48, "magnetic_order": "none"}, "notes_on_the_results": {"notes": ["At Cu, a coarser mesh of k-points changes the gradient by 5%.", "By Löwdin's projections, Cu's d orbitals hold 9.85 electrons, and dxy + dx²−y² − (dxz + dyz)/2 − dz² is 0.00, with z along the axis of Vzz. These counts move charge from anions to cations, so they compare only between sites with like neighbours, and to about 0.03 electron. A positive imbalance makes Vzz more positive, but uneven p orbitals, which aren't counted, often outweigh it.", "At Mg1, Mg2 and Ag, a coarser mesh of k-points may change the gradient by up to a quarter, or by 0.04 × 10²¹ V/m² where it is small.", "At Mg1 the asymmetry comes out as 0.00, and 25Mg's coupling and highest NQR line as 0.101 and 0.03 MHz. Only Vzz is given as a value, and it shows only that the gradient is near zero, since in a metal so small a one may be mostly the k-mesh's noise.", "Where the asymmetry is near 1, Vzz's sign and axis say little."]}, "run_times": {"this_property": ["r²SCAN single point with electric field gradients (8 atoms, 3,087 k-points): 12 s on 16 vCPUs (AMD EPYC).", "r²SCAN single point with electric field gradients (8 atoms, 1,600 k-points): 23 s on 4 vCPUs (AMD EPYC).", "r²SCAN single point (8 atoms, 800 k-points): 25 s on 4 vCPUs (AMD EPYC).", "Together these used 6.4 vCPU-minutes."]}}